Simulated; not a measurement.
{"formula": "Mn3Al5", "space_group": "Cmmm", "property": "altermagnetism and spin splitting", "method": {"name": "r²SCAN", "program": "dft", "known_error": "Its classing of a given order agreed with a second analysis for all 137 antiferromagnets in our tests, so it is as sure as the calculated order and structure."}, "notes": ["The remaining notes are on the crystal's structure and ground state.", "r²SCAN can give a metal moments that are too large, or that the real one lacks, and can choose the wrong order.", "r²SCAN's large moments on Mn made several metals' volumes over 5% too large in our tests."], "caution": "The crystal's structure or ground state is in some doubt; see the notes after the results.", "structure": {"cell": {"a": 7.626, "b": 7.74, "c": 3.835}, "sites": [["Mn", "2a", 0, 0, 0], ["Mn", "4j", 0, 0.2614, 0.5], ["Al", "2b", 0.5, 0, 0], ["Al", "4e", 0.25, 0.25, 0], ["Al", "4h", 0.2326, 0, 0.5]], "relaxed_in": "r²SCAN", "starting_structure": "a calculated one from the Alexandria database"}, "values": {"is_altermagnet": false, "largest_spin_moment_within_a_sphere_μB": 3.14}, "ground_state": {"method": "r²SCAN", "program": "dft", "energy_above_hull_meV_per_atom": 8, "magnetic_order": "antiferromagnetic"}, "notes_on_the_results": {"notes": ["In the calculated order, spins are parallel out to 3.69 Å, and opposed in all of the Mn2–Mn2 pairs at 3.82 Å and in none of the Mn1–Mn1 pairs at 3.84 Å. An element's sites are numbered as they come in the structure. The real crystal's pattern can be another.", "It isn't an altermagnet, since a translation takes one spin's atoms to the other's, which makes the two spins' bands the same at every k-point. None of the orders that were searched is one.", "The remaining notes are on the crystal's structure and ground state.", "The crystal lies 8 meV per atom above another structure of this formula, one from Alexandria in space group I4/mmm."]}}